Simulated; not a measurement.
{"formula": "Tl2SbOF5", "space_group": "I4mm", "property": "spin–orbit splittings at the band edges", "method": {"name": "r²SCAN with spin–orbit coupling", "program": "dft", "known_error": "In our tests on 11 semiconductors with no atom heavier than tellurium, r²SCAN's split-off energies were typically 5% under the measured ones (in Carrier and Wei, arXiv:cond-mat/0403409), while its gaps are usually too narrow, and its spin splittings have had only one test against measurement (Sakano et al., arXiv:1205.3005)."}, "notes": ["The bands, and so the gap, were made self-consistent with spin–orbit coupling, with no atom moved.", "Coordinates of k are in the reciprocal axes of the conventional cell.", "The remaining notes are on the crystal's structure and ground state.", "The gap of a halide in r²SCAN+rVV10 is typically 25 to 35% too narrow, by our tests.", "With spin–orbit coupling a gap in r²SCAN+rVV10 is usually too narrow, so it needn't be nearer the real one than the gap without."], "values": {"r²SCAN_gap_without_the_coupling_eV": 3.43, "r²SCAN_gap_with_the_coupling_eV": 3.29, "valence_top_at": "zone-boundary point k = (0.5, 0.5, 0)", "conduction_bottom_at": "zone-boundary point k = (0.5, 0.5, 0)", "valence_spin_splitting_meV": 0, "valence_spin_splitting_coefficient_α_eV_Å": "under 0.05", "conduction_spin_splitting_meV": 0, "conduction_spin_splitting_coefficient_α_eV_Å": 0.1}, "structure": {"cell": {"a": 5.787, "c": 9.482}, "sites": [["Tl", "4b", 0, 0.5, 0], ["Sb", "2a", 0, 0, 0.2429], ["O", "2a", 0, 0, 0.0478], ["F", "2a", 0, 0, 0.4503], ["F", "8c", 0.2348, 0.2348, 0.2687]], "relaxed_in": "r²SCAN+rVV10", "starting_structure": "a calculated one from the Alexandria database"}, "ground_state": {"method": "r²SCAN+rVV10", "program": "dft", "energy_above_hull_meV_per_atom": 51, "magnetic_order": "none"}, "notes_on_the_results": {"notes": ["Without the coupling, neither edge is a threefold level that lies clear of the other bands, so no split-off energy is given.", "Spins at the valence edge: the band's two branches lie within 1 meV of each other. Near the zone-boundary point k = (0.5, 0.5, 0) they have no splitting that is linear in k, or one with a coefficient under 0.05 eV Å.", "Spins at the conduction edge: the band's two branches lie within 1 meV of each other. Near the zone-boundary point k = (0.5, 0.5, 0) they part by 2αk, with a linear coefficient α of 0.10 eV Å along [1 −1 0], under 0.05 along [1 1 0], and next to nothing at right angles to both. The spins mix Rashba's pattern with Dresselhaus's. Their component along any one axis makes up at most 89% of their squared length, with each direction of k weighted by its splitting squared. The points that are equivalent to it, or nearly, have other axes, and over them all the share is 50%. Rashba's pattern makes up 18% of the spins' squared length, with the same weights."]}, "run_times": {"this_property": ["r²SCAN single point, 2 runs (9 atoms): 5 s (75 k-points) and 15 s (245 k-points) on 4 vCPUs (Intel Xeon).", "r²SCAN single point with band energies, 3 runs (9 atoms, 75 k-points): from 11 s (bands at 17 k-points) to 19 s (bands at 60 k-points) on 4 vCPUs (Intel Xeon), summing to 42 s.", "r²SCAN+SOC single point with band energies (9 atoms, 75 k-points, with a search for the band edges over many further k-points): 21 s on 16 vCPUs (Intel Xeon).", "Together these used 9.7 vCPU-minutes."]}}